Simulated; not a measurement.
{"formula": "TaFeAs", "space_group": "Pnma", "property": "surface energy and work function", "of": {"face": "(1 1 0)", "termination": "As, with Fe at 0.42 Å beneath it as cut"}, "method": {"name": "r²SCAN on a slab", "program": "dft"}, "notes": ["The cut isn't flat, but goes round some atoms.", "The slab is bare and stoichiometric. A learned potential (PET-OMat) chose its cut and starting positions, from which r²SCAN relaxed it.", "The values leave out spin–orbit coupling.", "The remaining notes are on the crystal's structure and ground state.", "A real form can lie above another if it is made at high pressure or temperature. DFT can also misrank two forms, as r²SCAN puts rutile above anatase, and hcp Co above bcc.", "r²SCAN puts the magnetic metals Cr, Fe and Co too low in energy beside many of their compounds, so one that has been made can seem unstable, most of all where that element is among its competing phases.", "r²SCAN can give a metal moments that are too large, or that the real one lacks, and can choose the wrong order."], "caution": "Some of these results are doubtful; see the notes after them.", "values": {"surface_energy_J_per_m2": null, "work_function_eV": null}, "structure": {"cell": {"a": 6.289, "b": 3.715, "c": 7.152}, "sites": [["Ta", "4c", 0.0214, 0.25, 0.1772], ["Fe", "4c", 0.1464, 0.25, 0.565], ["As", "4c", 0.2746, 0.25, 0.8789]], "relaxed_in": "r²SCAN", "starting_structure": "a calculated one from the Materials Project", "slab": {"atoms": 96, "thickness_A": 12.8, "surface_cell": {"a": 10.21, "b": 10.23, "gamma": 91.2}}}, "ground_state": {"method": "r²SCAN", "program": "dft", "energy_above_hull_meV_per_atom": 160, "magnetic_order": "antiferromagnetic"}, "notes_on_the_results": {"notes": ["The slab, or the cell that it's set against, may not have kept the crystal's state of spins and orbitals. So its figures are unreliable, and none is given as a value.", "The cut breaks 19.1 Ta–Fe (2.85 to 2.93 Å), 15.3 Ta–As (2.67 to 2.69 Å), 11.5 Fe–As (2.34 to 2.37 Å), 7.7 Ta–Ta (3.17 to 3.31 Å) and 3.8 Fe–Fe (2.79 Å) bonds per nm², for the two new faces together.", "The remaining notes are on the crystal's structure and ground state.", "Another structure of this formula, one from Alexandria in space group F-43m, lies 107 meV per atom below the crystal.", "In its magnetic order, a distortion shifts atoms by up to 0.01 Å, which is averaged out in the structure that is given."], "on_the_method": {"known_error": "None applies, since it gives no value."}}, "run_times": {"this_property": ["The learned potential PET-OMat, first guess at the structure, which DFT may not use (24 atoms): 11 s on 4 vCPUs (AMD EPYC).", "The learned potential PET-OMat, screening and relaxations of candidate slabs, 3 runs (at most 96 atoms): from 2.1 min (1 face) to 5.8 min (10 faces) on 16 vCPUs (AMD EPYC), summing to 11 min.", "r²SCAN relaxation in a fixed cell, 3 runs (spin-polarised, cell with vacuum): from 2.2 min (48 atoms, 30 k-points, 6 steps) to 7.0 min (96 atoms, 16 k-points, 9 steps) on 16 vCPUs (AMD EPYC), summing to 13 min.", "r²SCAN single point, 6 runs (spin-polarised): from 1.9 min (24 atoms, 616 k-points) to 8.7 min (96 atoms, 36 k-points, cell with vacuum) on 16 vCPUs (AMD EPYC), summing to 26 min.", "Together these used 13 vCPU-hours.", "These runs were for 3 cuts of its faces together."]}}